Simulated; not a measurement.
{"formula": "Rb2CoF5", "space_group": "Pmmm", "property": "orbital make-up of the electronic states", "method": {"name": "r²SCAN+U (U = 2.3 eV on Co), with Löwdin's projections of the states", "program": "our DFT code", "known_error": "In our tests on eleven compounds of Cr to Ni, VASP's U, which acts on other orbitals than our DFT code's, gave the d states 1 to 9 points more of the valence edge, in one made the lowest empty state another band's, and moved the d states' centre up by up to 0.4 eV and the anion's p down by up to 0.6 in the five where those were compared, while another choice of orbitals often changes a share by 10 to 60% of itself."}, "notes": ["Our DFT code projects the states on free atoms' orbitals, made orthogonal by Löwdin's method, and our own script averages over energy, so counts and shares are approximate.", "A shell's centre is the mean energy of the middle 80% of its filled states, over all its element's atoms, and its marks are the means around their 10% and 90% points. Its count includes its share of the bonds, so a formally empty shell has one too.", "What a shell has below the lowest energy that is counted, as in the 2s bands of N, O and F, is left out, so its count can be short.", "Energies are from the valence-band top, and states are counted down to −12 eV, or −17 for Rb 4p. A shell may have gaps between its marks, so its centre is a mean and needn't be a level. Weight in a distant band can pull a mark far out, and the centre too.", "The U lowers the filled states of the shell that it acts on and raises the empty ones, so these figures depend on its size.", "The shares of the highest filled and the lowest empty state are means over any states that are degenerate with them. Those within 0.3 eV can differ, since a flatter band nearby can outweigh that state.", "The rest of the states lies in shells that aren't named, such as most elements' outer s, or in no orbital, as between the atoms. Most metals' empty p shells aren't projected on, so their neighbours' counts and shares take in part of that weight.", "These states are calculated without spin–orbit coupling, which would split Rb 4p.", "The remaining notes are on the crystal's structure and ground state.", "In our tests on five chlorides and bromides, the gap in r²SCAN with a U was up to 1.5 eV too narrow. We have tested no fluoride, whose gap may be several eV too narrow.", "r²SCAN+U can choose the wrong magnetic order, or give one to a crystal that really has none.", "With a U, an order of the d orbitals can distort a crystal far more than it really does."], "caution": "The crystal's structure or ground state is in some doubt; see the notes after the results.", "structure": {"cell": {"a": 3.946, "b": 6.106, "c": 6.199}, "sites": [["Rb", "1a", 0, 0, 0], ["Rb", "1g", 0, 0.5, 0.5], ["Co", "1d", 0.5, 0, 0.5], ["F", "1c", 0, 0, 0.5], ["F", "4v", 0.5, 0.2156, 0.2813]], "relaxed_in": "r²SCAN+U (U = 2.3 eV on Co)", "starting_structure": "a calculated one from the Alexandria database"}, "values": {"filled_shells": {"Rb 4p": {"electrons_per_atom": 6.0, "centre_eV": -7.61, "lower_mark_eV": -7.8, "upper_mark_eV": -7.4}, "Co 3d": {"electrons_per_atom": 6.6, "centre_eV": -4.35, "lower_mark_eV": -6.4, "upper_mark_eV": -0.5}, "F 2p": {"electrons_per_atom": 5.7, "centre_eV": -2.01, "lower_mark_eV": -4.2, "upper_mark_eV": -1.0}}, "shares_within_0.3_eV_of_the_valence_band_top_percent": {"F 2p": 60, "Co 3d": 39, "the rest": 1}, "shares_within_0.3_eV_of_the_conduction_band_bottom_percent": {"Co 3d": 86, "F 2p": 13, "the rest": 1}, "shares_of_the_highest_filled_state_percent": {"F 2p": 75, "Co 3d": 24, "the rest": 1}, "shares_of_the_lowest_empty_state_percent": {"Co 3d": 83, "F 2p": 16, "the rest": 1}}, "ground_state": {"method": "r²SCAN+U", "program": "our DFT code", "energy_above_hull_meV_per_atom": 0, "magnetic_order": "antiferromagnetic"}, "notes_on_the_results": {"notes": ["The highest energy at which Rb 4p holds most of the states is −7.26 eV, and the next band begins 0.65 eV above that.", "The remaining notes are on the crystal's structure and ground state.", "The crystal's structure is within 0.1 Å of space group P4/mmm.", "The crystal's relaxation began in space group P4/mmm with 8 atoms in the primitive cell, and didn't keep that symmetry.", "The electrons with a U may settle in several states, and this is the lowest that a search found in this cell."]}, "run_times": {"this_property": ["Our DFT code, r²SCAN+U single point with density of states (16 atoms, 5×5×5 k-mesh, 10×10×10 k-mesh for the density of states, spin-polarised): 76 s on 16 vCPUs (Intel Xeon)."]}}